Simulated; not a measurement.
{"formula": "Li4NiGeO6", "space_group": "C2", "property": "orbital make-up of the electronic states", "method": {"name": "r²SCAN+U (U = 2.4 eV on Ni), with Löwdin's projections of the states", "program": "our DFT code", "known_error": "In our tests on eleven compounds of Cr to Ni, VASP's U, which acts on other orbitals than our DFT code's, gave the d states 1 to 9 points more of the valence edge, in one made the lowest empty state another band's, and moved the d states' centre up by up to 0.4 eV and the anion's p down by up to 0.6 in the five where those were compared, while another choice of orbitals often changes a share by 10 to 60% of itself."}, "notes": ["Our DFT code projects the states on free atoms' orbitals, made orthogonal by Löwdin's method, and our own script averages over energy, so counts and shares are approximate.", "A shell's centre is the mean energy of the middle 80% of its filled states, over all its element's atoms, and its marks are the means around their 10% and 90% points. Its count includes its share of the bonds, so a formally empty shell has one too.", "What a shell has below the lowest energy that is counted, as in the 2s bands of N, O and F, is left out, so its count can be short.", "Energies are from the valence-band top, and states are counted down to −12 eV, or −17 for Ge 4s. A shell may have gaps between its marks, so its centre is a mean and needn't be a level. Weight in a distant band can pull a mark far out, and the centre too.", "The U lowers the filled states of the shell that it acts on and raises the empty ones, so these figures depend on its size.", "The shares of the highest filled and the lowest empty state are means over any states that are degenerate with them. Those within 0.3 eV can differ, since a flatter band nearby can outweigh that state.", "The rest of the states lies in shells that aren't named, such as most elements' outer s, or in no orbital, as between the atoms. Most metals' empty p shells aren't projected on, so their neighbours' counts and shares take in part of that weight.", "The remaining notes are on the crystal's structure and ground state.", "In a compound of low-spin Fe, Co or Ni without moments, the gap in r²SCAN+U can be too wide as well as too narrow."], "values": {"filled_shells": {"Ni 3d": {"electrons_per_atom": 8.0, "centre_eV": -3.44, "lower_mark_eV": -5.3, "upper_mark_eV": -1.0}, "Ge 4s": {"electrons_per_atom": 0.6, "centre_eV": -6.96, "lower_mark_eV": -7.4, "upper_mark_eV": -4.1}, "Ge 4p": {"electrons_per_atom": 0.9, "centre_eV": -4.28, "lower_mark_eV": -5.4, "upper_mark_eV": -2.0}, "O 2p": {"electrons_per_atom": 5.1, "centre_eV": -2.29, "lower_mark_eV": -5.2, "upper_mark_eV": -0.5}}, "shares_within_0.3_eV_of_the_valence_band_top_percent": {"O 2p": 90, "Ni 3d": 8, "the rest": 1}, "shares_within_0.3_eV_of_the_conduction_band_bottom_percent": {"Ni 3d": 47, "O 2p": 46, "Ge 4p": 1, "the rest": 5}, "shares_of_the_highest_filled_state_percent": {"O 2p": 94, "Ni 3d": 6, "the rest": 1}, "shares_of_the_lowest_empty_state_percent": {"Ni 3d": 49, "O 2p": 43, "Ge 4p": 1, "the rest": 7}}, "structure": {"cell": {"a": 4.889, "b": 8.469, "c": 4.992, "beta": 109.14}, "sites": [["Li", "2a", 0, 0, 0], ["Li", "2a", 0, 0.3229, 0], ["Li", "2a", 0, 0.644, 0], ["Li", "2b", 0, 0.1589, 0.5], ["Ni", "2b", 0, 0.4916, 0.5], ["Ge", "2b", 0, 0.8253, 0.5], ["O", "4c", 0.2152, 0.6577, 0.7251], ["O", "4c", 0.2444, 0.4794, 0.2782], ["O", "4c", 0.2479, 0.8394, 0.2779]], "relaxed_in": "r²SCAN+U (U = 2.4 eV on Ni)", "starting_structure": "a calculated one from the Open Quantum Materials Database"}, "ground_state": {"method": "r²SCAN+U", "program": "our DFT code", "energy_above_hull_meV_per_atom": 0, "magnetic_order": "none"}, "run_times": {"this_property": ["Our DFT code, r²SCAN+U single point with density of states (12 atoms, 6×6×6 k-mesh, 2,352-point k-mesh for the density of states): 39 s on 16 vCPUs (Intel Xeon)."]}}